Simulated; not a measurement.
{"formula": "CsRb2Ca2F7", "space_group": "I4/mmm", "property": "electric field gradients and quadrupole couplings", "method": {"name": "r²SCAN", "program": "dft", "known_error": "In our tests on 74 crystals, 83 quadrupole couplings of various elements lay typically 10% from the measured ones, and within 25% four times in five, though small ones can be far off."}, "notes": ["The gradients are for atoms at rest. Vzz is the tensor's principal value of largest size. A coupling is the size of eQVzz/h, for the isotope's tabulated quadrupole moment Q (Stone, IAEA, INDC(NDS)-0833, 2021). A site's number counts its element's sites in the structure's order.", "The remaining notes are on the crystal's structure and ground state.", "The gap of a halide in r²SCAN is typically 25 to 35% too narrow, by our tests."], "structure": {"cell": {"a": 4.469, "c": 23.048}, "sites": [["Cs", "2a", 0, 0, 0], ["Rb", "4e", 0, 0, 0.1869], ["Ca", "4e", 0, 0, 0.4009], ["F", "2b", 0, 0, 0.5], ["F", "4e", 0, 0, 0.3047], ["F", "8g", 0, 0.5, 0.0992]], "relaxed_in": "r²SCAN", "starting_structure": "a calculated one from the Alexandria database"}, "values": {"sites": {"Cs": {"Vzz_1e21_V_per_m2": 1.04, "asymmetry": 0.0, "isotope": "133Cs", "quadrupole_coupling_size_MHz": 0.086, "highest_NQR_line_MHz": 0.018}, "Rb": {"Vzz_1e21_V_per_m2": -3.49, "asymmetry": 0.0, "Vzz_axis": "along c (towards a neighbouring F)", "isotope": "87Rb", "quadrupole_coupling_size_MHz": 11.3, "highest_NQR_line_MHz": 5.63}, "Ca": {"Vzz_1e21_V_per_m2": -0.097, "asymmetry": 0.0, "isotope": "43Ca", "quadrupole_coupling_size_MHz": 0.096, "highest_NQR_line_MHz": 0.021}, "F1": {"Vzz_1e21_V_per_m2": 1.2, "asymmetry": 0.0}, "F2": {"Vzz_1e21_V_per_m2": -0.49, "asymmetry": 0.0}, "F3": {"Vzz_1e21_V_per_m2": 0.72, "asymmetry": 0.39}}}, "ground_state": {"method": "r²SCAN", "program": "dft", "energy_above_hull_meV_per_atom": 4, "magnetic_order": "none"}, "run_times": {"this_property": ["r²SCAN single point with electric field gradients (12 atoms, 243 k-points): 16 s on 4 vCPUs (Intel Xeon)."]}}